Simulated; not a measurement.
{"material": "amorphous TiO₂ on SiGe₃", "family": "amorphous insulators on silicon, germanium and other cubic channels", "design": {"channel": "SiGe3", "host": "Ti", "guest": null, "share": 0.3, "nitrogen": 0}, "what": "one periodic stack of amorphous TiO₂ and SiGe₃(001), with two interfaces", "formula": "Ti41Ge64O98Si24", "method": "A stack is periodic, with two abrupt interfaces on SiGe₃(001), and has no native oxide, interlayer, hydrogen or fixed charge. The insulator has just enough extra anions to take the electrons of the faces' cut bonds. The channel is an unstrained, ordered cell of eight atoms, and not a random alloy. The insulator was melted and quenched between the faces by the learned potential PET-MAD, with every mass set to 25 u, under restraints that keep the channel whole, its back bonds free of anions, the anions apart and the film unpolarised. Then r²SCAN relaxed it for up to about eight steps at one k-point, with the channel's inner planes held, and lined up the two sides by the potentials at their atoms. The insulator's edges are medians over 6 cells of the glass alone, which PET-MAD quenched and r²SCAN relaxed. They are from PBE0 with 1/ε∞ of exact exchange, in one snapshot of PET-MAD's zero-point and 300 K vibrations. The channel's edges are HSE06's at r²SCAN's lattice, with the valence edge raised as spin–orbit coupling raises r²SCAN's. The code is our DFT code, but for the channel's lattice and spin–orbit shift and the glass's ε∞, which are VASP's.", "check_against_measurements": {"summary": "This method failed its check, against internal photoemission from one group on 12 channels and photoemission from seven groups on silicon. Between channels, a change in the insulator's conduction edge over the channel's valence edge was 0.68 eV off (root mean square), where 0.5 was allowed and predicting no change gives 0.70. A change of insulator was 0.69 eV off for electrons, against 0.64, and 0.87 for holes, against 0.92. Without silica, both were about twice as far off as predicting no change. Against internal photoemission, the conduction edges of insulators other than silica lay 0.5 eV too low on silicon, on average, and 0.5 eV too high on germanium. Barriers for holes were 0.7 eV too high on average, and Al₂O₃'s and HfO₂'s on silicon 0.9 to 2.3 eV too high. Nine of the alloy channels weren't compared, SiGe among them. The channel's gap, which the barrier for electrons subtracts, is unchecked, as are the density, the permittivity and the bonds.", "properties": {}}, "caveats": ["The potential feels no long-range field, and it sets where the ions near the interface end up, and so the interface's dipole. Melting eight pairs again in r²SCAN moved their mean barriers by up to 0.7 eV, and the standard errors leave that out.", "A stack has a gap if r²SCAN gives it over 0.3 eV at its one k-point. The others are averaged in, and the mean is unsound if they are the majority.", "By our own rule, a cell is partly crystallised if its cations' strongest Bragg peak is over half a perfect crystal's. Glassy ones have 0.15 to 0.4 of it, and some lie between.", "The hybrid's gaps of these glasses can miss those of real films by about 2 eV either way. Silica's is 9.9 eV against a measured 8.9 (Afanas'ev and Stesmans, 2000)."], "this_stack": {"electron_barrier_ev": 0.601, "hole_barrier_ev": 3.242, "r2scan_gap_at_one_k_point_ev": 0.743}, "mean_of_all_stacks": {"electron_barrier_ev": 0.695, "hole_barrier_ev": 3.148, "percent_with_a_gap": 100.0}, "partly_crystallised": false, "strongest_bragg_peak_of_the_cations": 0.233, "mean_atom_of_the_channel_faces": {"bonds_to_insulator_anions": 2.062, "bonds_to_insulator_cations": 0.062, "bonds_along_the_face": 0.0, "share_with_under_four_bonds": 0.0}, "largest_force_left_ev_angstrom": 0.122, "quench_ps": 13.8, "structure_from_learned_potential": {"lattice_angstrom": [[11.229, 0.0, 0.0], [0.0, 11.229, 0.0], [0.0, 0.0, 32.292]], "sites_fractional": [["Ge", 0.989, 0.9795, 0.434], ["Ge", 0.2814, 0.2719, 0.4312], ["Ge", 0.0212, 0.5299, 0.4341], ["Ge", 0.2297, 0.7418, 0.4324], ["Ge", 0.5282, 0.024, 0.4309], ["Ge", 0.7335, 0.2335, 0.4298], ["Ge", 0.4961, 0.477, 0.4353], ["Ge", 0.7729, 0.7777, 0.43], ["Ge", 0.3799, 0.1257, 0.3883], ["Ge", 0.38, 0.6251, 0.3942], ["Ge", 0.8798, 0.1221, 0.3906], ["Ge", 0.8769, 0.6275, 0.3894], ["Si", 0.1311, 0.3828, 0.3929], ["Si", 0.1271, 0.8792, 0.3883], ["Si", 0.6295, 0.3773, 0.3882], ["Si", 0.6331, 0.8841, 0.388], ["Si", 0.2514, 0.0016, 0.3478], ["Si", 0.253, 0.503, 0.3494], ["Si", 0.7545, 0.0037, 0.3465], ["Si", 0.752, 0.502, 0.348], ["Ge", 0.0057, 0.2555, 0.35], ["Ge", 0.0027, 0.7536, 0.3467], ["Ge", 0.5041, 0.2536, 0.3463], ["Ge", 0.5031, 0.753, 0.3495], ["Ge", 0.1264, 0.1236, 0.3043], ["Ge", 0.3736, 0.3764, 0.3043], ["Ge", 0.1264, 0.6236, 0.3043], ["Ge", 0.3736, 0.8764, 0.3043], ["Ge", 0.6264, 0.1236, 0.3043], ["Ge", 0.8736, 0.3764, 0.3043], ["Ge", 0.6264, 0.6236, 0.3043], ["Ge", 0.8736, 0.8764, 0.3043], ["Ge", 0.0014, 0.9986, 0.2598], ["Ge", 0.2486, 0.2514, 0.2598], ["Ge", 0.0014, 0.4986, 0.2598], ["Ge", 0.2486, 0.7514, 0.2598], ["Ge", 0.5014, 0.9986, 0.2598], ["Ge", 0.7486, 0.2514, 0.2598], ["Ge", 0.5014, 0.4986, 0.2598], ["Ge", 0.7486, 0.7514, 0.2598], ["Ge", 0.3736, 0.1236, 0.2164], ["Ge", 0.3736, 0.6236, 0.2164], ["Ge", 0.8736, 0.1236, 0.2164], ["Ge", 0.8736, 0.6236, 0.2164], ["Si", 0.1264, 0.3764, 0.2164], ["Si", 0.1264, 0.8764, 0.2164], ["Si", 0.6264, 0.3764, 0.2164], ["Si", 0.6264, 0.8764, 0.2164], ["Si", 0.2486, 0.9986, 0.1739], ["Si", 0.2486, 0.4986, 0.1739], ["Si", 0.7486, 0.9986, 0.1739], ["Si", 0.7486, 0.4986, 0.1739], ["Ge", 0.0014, 0.2514, 0.1739], ["Ge", 0.0014, 0.7514, 0.1739], ["Ge", 0.5014, 0.2514, 0.1739], ["Ge", 0.5014, 0.7514, 0.1739], ["Ge", 0.1264, 0.1236, 0.1304], ["Ge", 0.3736, 0.3764, 0.1304], ["Ge", 0.1264, 0.6236, 0.1304], ["Ge", 0.3736, 0.8764, 0.1304], ["Ge", 0.6264, 0.1236, 0.1304], ["Ge", 0.8736, 0.3764, 0.1304], ["Ge", 0.6264, 0.6236, 0.1304], ["Ge", 0.8736, 0.8764, 0.1304], ["Ge", 0.9938, 0.0028, 0.0844], ["Ge", 0.2464, 0.2516, 0.0845], ["Ge", 0.9998, 0.4973, 0.0832], ["Ge", 0.2399, 0.7567, 0.0836], ["Ge", 0.5003, 0.0, 0.0852], ["Ge", 0.7441, 0.2562, 0.0831], ["Ge", 0.4932, 0.5068, 0.0878], ["Ge", 0.747, 0.7552, 0.0855], ["Ge", 0.3683, 0.12, 0.0412], ["Ge", 0.362, 0.621, 0.0424], ["Ge", 0.8634, 0.1225, 0.0378], ["Ge", 0.8636, 0.6184, 0.0415], ["Si", 0.1258, 0.3753, 0.0386], ["Si", 0.1107, 0.8787, 0.0388], ["Si", 0.6143, 0.3905, 0.0438], ["Si", 0.6417, 0.8971, 0.0424], ["Si", 0.223, 0.016, 0.9989], ["Si", 0.2642, 0.4797, 0.9961], ["Si", 0.8053, 0.9879, 0.9818], ["Si", 0.7122, 0.5275, 0.9989], ["Ge", 0.0177, 0.2266, 0.9932], ["Ge", 0.9631, 0.7592, 0.9948], ["Ge", 0.4748, 0.2792, 0.0022], ["Ge", 0.5165, 0.7474, 0.0114], ["O", 0.2914, 0.9125, 0.8761], ["Ti", 0.2395, 0.2335, 0.7038], ["O", 0.0463, 0.0281, 0.4814], ["Ti", 0.393, 0.8617, 0.5095], ["O", 0.3528, 0.9281, 0.5586], ["Ti", 0.5873, 0.7243, 0.9241], ["O", 0.3887, 0.1817, 0.7189], ["Ti", 0.8203, 0.2528, 0.5995], ["O", 0.9596, 0.956, 0.7564], ["O", 0.8781, 0.692, 0.8541], ["O", 0.7906, 0.9741, 0.6548], ["Ti", 0.8321, 0.3499, 0.7036], ["Ti", 0.0678, 0.7038, 0.6979], ["O", 0.8986, 0.1142, 0.5868], ["Ti", 0.5396, 0.1798, 0.6317], ["Ti", 0.493, 0.6414, 0.8403], ["Ti", 0.3372, 0.8389, 0.6907], ["O", 0.8503, 0.1308, 0.8009], ["O", 0.1433, 0.1302, 0.9859], ["Ti", 0.5169, 0.3034, 0.7237], ["O", 0.6984, 0.2964, 0.8166], ["O", 0.9809, 0.1088, 0.8705], ["Ti", 0.5688, 0.3741, 0.8346], ["O", 0.2397, 0.3199, 0.7648], ["Ti", 0.6136, 0.6458, 0.5109], ["Ti", 0.6642, 0.8378, 0.7708], ["O", 0.7673, 0.2363, 0.9042], ["Ti", 0.1248, 0.9346, 0.7598], ["Ti", 0.4304, 0.0442, 0.7624], ["O", 0.9572, 0.7103, 0.6617], ["O", 0.7692, 0.9118, 0.8074], ["O", 0.948, 0.6816, 0.738], ["Ti", 0.1261, 0.1438, 0.5097], ["O", 0.7208, 0.736, 0.6565], ["O", 0.4772, 0.9607, 0.477], ["O", 0.5335, 0.2838, 0.8797], ["O", 0.5275, 0.604, 0.8948], ["O", 0.169, 0.6299, 0.8684], ["O", 0.3989, 0.4863, 0.8345], ["O", 0.7173, 0.9255, 0.7231], ["Ti", 0.1537, 0.9862, 0.8696], ["O", 0.1881, 0.3833, 0.9], ["Ti", 0.7174, 0.2046, 0.7717], ["O", 0.8179, 0.1662, 0.722], ["O", 0.1912, 0.1088, 0.5592], ["O", 0.6022, 0.5329, 0.8134], ["O", 0.483, 0.3214, 0.7882], ["O", 0.0926, 0.5407, 0.7988], ["Ti", 0.9089, 0.7905, 0.8952], ["Ti", 0.2689, 0.5288, 0.7082], ["O", 0.7417, 0.4752, 0.8724], ["O", 0.2066, 0.1444, 0.6572], ["O", 0.8827, 0.8735, 0.4507], ["O", 0.5627, 0.0518, 0.6641], ["Ti", 0.1215, 0.5264, 0.9081], ["O", 0.8081, 0.5113, 0.6931], ["O", 0.8249, 0.8456, 0.9898], ["O", 0.1095, 0.2636, 0.8319], ["Ti", 0.7274, 0.7651, 0.5996], ["O", 0.2426, 0.1896, 0.4751], ["O", 0.1918, 0.5506, 0.9606], ["O", 0.0447, 0.8709, 0.8767], ["O", 0.846, 0.3682, 0.561], ["O", 0.8577, 0.8532, 0.5861], ["O", 0.6128, 0.8736, 0.6078], ["O", 0.267, 0.818, 0.4781], ["O", 0.4247, 0.4423, 0.7274], ["Ti", 0.2939, 0.0352, 0.5939], ["O", 0.6274, 0.133, 0.4503], ["O", 0.4777, 0.7276, 0.5165], ["O", 0.9781, 0.7162, 0.9412], ["O", 0.1085, 0.0222, 0.8127], ["Ti", 0.8254, 0.3963, 0.9113], ["O", 0.5228, 0.9176, 0.778], ["O", 0.2449, 0.3811, 0.682], ["O", 0.1052, 0.5437, 0.7132], ["Ti", 0.808, 0.6667, 0.7002], ["O", 0.4092, 0.1436, 0.6007], ["O", 0.6263, 0.0459, 0.8649], ["O", 0.9808, 0.0418, 0.6733], ["O", 0.5694, 0.5117, 0.4819], ["O", 0.1468, 0.1191, 0.7399], ["Ti", 0.1892, 0.1828, 0.7927], ["O", 0.8373, 0.9524, 0.8769], ["Ti", 0.6757, 0.9, 0.8617], ["Ti", 0.5918, 0.1645, 0.9116], ["Ti", 0.1018, 0.2482, 0.8886], ["Ti", 0.3571, 0.4285, 0.7839], ["O", 0.3869, 0.3732, 0.4517], ["Ti", 0.8545, 0.0162, 0.7103], ["Ti", 0.9181, 0.9786, 0.6153], ["O", 0.2979, 0.9313, 0.6466], ["O", 0.0318, 0.2727, 0.511], ["Ti", 0.3953, 0.9225, 0.9207], ["O", 0.9495, 0.4976, 0.4811], ["O", 0.638, 0.7406, 0.8254], ["O", 0.7189, 0.0405, 0.9454], ["O", 0.5227, 0.838, 0.8873], ["O", 0.7703, 0.4581, 0.9601], ["O", 0.4735, 0.7996, 0.9603], ["O", 0.1276, 0.867, 0.7032], ["Ti", 0.208, 0.6617, 0.8136], ["O", 0.7323, 0.7823, 0.9085], ["O", 0.9788, 0.2465, 0.9374], ["Ti", 0.6286, 0.9049, 0.6644], ["O", 0.146, 0.7938, 0.786], ["O", 0.796, 0.2938, 0.4746], ["O", 0.2887, 0.5744, 0.7644], ["O", 0.6649, 0.212, 0.5987], ["O", 0.3345, 0.1065, 0.8016], ["O", 0.7023, 0.7015, 0.7421], ["O", 0.9691, 0.4642, 0.9012], ["Ti", 0.902, 0.3637, 0.5083], ["Ti", 0.7589, 0.5907, 0.8304], ["O", 0.3145, 0.9415, 0.7372], ["O", 0.2753, 0.9397, 0.9612], ["O", 0.8603, 0.3018, 0.6508], ["O", 0.7054, 0.7252, 0.4752], ["O", 0.5331, 0.3044, 0.668], ["O", 0.567, 0.2393, 0.9611], ["O", 0.956, 0.368, 0.7377], ["O", 0.4932, 0.8259, 0.6881], ["O", 0.1972, 0.1261, 0.8972], ["O", 0.266, 0.6812, 0.6845], ["O", 0.6218, 0.6368, 0.9816], ["O", 0.127, 0.6355, 0.4512], ["O", 0.4616, 0.0606, 0.9225], ["O", 0.3671, 0.3864, 0.9817], ["Ti", 0.869, 0.1031, 0.9124], ["Ti", 0.9144, 0.0077, 0.8209], ["O", 0.3623, 0.7164, 0.8229], ["Ti", 0.9849, 0.5206, 0.7608], ["O", 0.8429, 0.5258, 0.7912], ["O", 0.0889, 0.9534, 0.6129], ["O", 0.9326, 0.018, 0.956], ["Ti", 0.1348, 0.9985, 0.6633], ["O", 0.5788, 0.1388, 0.7556], ["O", 0.6836, 0.3359, 0.7346], ["O", 0.6854, 0.6505, 0.5616]]}, "structure_after_r2scan": {"lattice_angstrom": [[11.229, 0.0, 0.0], [0.0, 11.229, 0.0], [0.0, 0.0, 32.292]], "sites_fractional": [["Ge", 0.9886, 0.9725, 0.4331], ["Ge", 0.2802, 0.273, 0.4306], ["Ge", 0.0178, 0.5248, 0.435], ["Ge", 0.2269, 0.7318, 0.4312], ["Ge", 0.5246, 0.0204, 0.4314], ["Ge", 0.7275, 0.2301, 0.4299], ["Ge", 0.4937, 0.4746, 0.435], ["Ge", 0.7715, 0.7763, 0.43], ["Ge", 0.376, 0.1223, 0.3892], ["Ge", 0.3792, 0.6212, 0.3937], ["Ge", 0.8782, 0.1203, 0.3921], ["Ge", 0.8729, 0.6226, 0.3906], ["Si", 0.129, 0.3814, 0.3931], ["Si", 0.1266, 0.8735, 0.3884], ["Si", 0.627, 0.3746, 0.3885], ["Si", 0.6316, 0.8827, 0.3886], ["Si", 0.2492, 0.9988, 0.3474], ["Si", 0.2515, 0.5008, 0.3487], ["Si", 0.7534, 0.0026, 0.3466], ["Si", 0.7494, 0.4991, 0.3476], ["Ge", 0.0039, 0.2534, 0.3497], ["Ge", 0.9995, 0.7496, 0.3468], ["Ge", 0.5015, 0.2504, 0.3464], ["Ge", 0.5022, 0.7519, 0.3491], ["Ge", 0.1264, 0.1236, 0.3043], ["Ge", 0.3736, 0.3764, 0.3043], ["Ge", 0.1264, 0.6236, 0.3043], ["Ge", 0.3736, 0.8764, 0.3043], ["Ge", 0.6264, 0.1236, 0.3043], ["Ge", 0.8736, 0.3764, 0.3043], ["Ge", 0.6264, 0.6236, 0.3043], ["Ge", 0.8736, 0.8764, 0.3043], ["Ge", 0.0014, 0.9986, 0.2598], ["Ge", 0.2486, 0.2514, 0.2598], ["Ge", 0.0014, 0.4986, 0.2598], ["Ge", 0.2486, 0.7514, 0.2598], ["Ge", 0.5014, 0.9986, 0.2598], ["Ge", 0.7486, 0.2514, 0.2598], ["Ge", 0.5014, 0.4986, 0.2598], ["Ge", 0.7486, 0.7514, 0.2598], ["Ge", 0.3736, 0.1236, 0.2164], ["Ge", 0.3736, 0.6236, 0.2164], ["Ge", 0.8736, 0.1236, 0.2164], ["Ge", 0.8736, 0.6236, 0.2164], ["Si", 0.1264, 0.3764, 0.2164], ["Si", 0.1264, 0.8764, 0.2164], ["Si", 0.6264, 0.3764, 0.2164], ["Si", 0.6264, 0.8764, 0.2164], ["Si", 0.2486, 0.9986, 0.1739], ["Si", 0.2486, 0.4986, 0.1739], ["Si", 0.7486, 0.9986, 0.1739], ["Si", 0.7486, 0.4986, 0.1739], ["Ge", 0.0014, 0.2514, 0.1739], ["Ge", 0.0014, 0.7514, 0.1739], ["Ge", 0.5014, 0.2514, 0.1739], ["Ge", 0.5014, 0.7514, 0.1739], ["Ge", 0.1264, 0.1236, 0.1304], ["Ge", 0.3736, 0.3764, 0.1304], ["Ge", 0.1264, 0.6236, 0.1304], ["Ge", 0.3736, 0.8764, 0.1304], ["Ge", 0.6264, 0.1236, 0.1304], ["Ge", 0.8736, 0.3764, 0.1304], ["Ge", 0.6264, 0.6236, 0.1304], ["Ge", 0.8736, 0.8764, 0.1304], ["Ge", 0.9956, 0.0026, 0.0852], ["Ge", 0.2479, 0.2492, 0.0854], ["Ge", 0.003, 0.494, 0.0846], ["Ge", 0.2427, 0.7548, 0.0847], ["Ge", 0.5027, 0.9971, 0.086], ["Ge", 0.7478, 0.2541, 0.0849], ["Ge", 0.4955, 0.5047, 0.0887], ["Ge", 0.7487, 0.7541, 0.0863], ["Ge", 0.3712, 0.1172, 0.0428], ["Ge", 0.3661, 0.62, 0.043], ["Ge", 0.8674, 0.1251, 0.039], ["Ge", 0.8692, 0.6168, 0.0437], ["Si", 0.1291, 0.3734, 0.0394], ["Si", 0.1156, 0.8786, 0.0406], ["Si", 0.6196, 0.3866, 0.0461], ["Si", 0.6434, 0.8954, 0.042], ["Si", 0.2294, 0.0128, 0.0009], ["Si", 0.2727, 0.4743, 0.9993], ["Si", 0.7978, 0.9832, 0.9885], ["Si", 0.7212, 0.521, 0.0025], ["Ge", 0.0269, 0.2206, 0.9953], ["Ge", 0.968, 0.7614, 0.9997], ["Ge", 0.4798, 0.2749, 0.0068], ["Ge", 0.5251, 0.7395, 0.0135], ["O", 0.3102, 0.8621, 0.8808], ["Ti", 0.2559, 0.2047, 0.7058], ["O", 0.0552, 0.0164, 0.4801], ["Ti", 0.3936, 0.8534, 0.5094], ["O", 0.3341, 0.9175, 0.5571], ["Ti", 0.5978, 0.7107, 0.9252], ["O", 0.4026, 0.1499, 0.7209], ["Ti", 0.8224, 0.2285, 0.5997], ["O", 0.9614, 0.9189, 0.7561], ["O", 0.8947, 0.6712, 0.8579], ["O", 0.7992, 0.9635, 0.6545], ["Ti", 0.8432, 0.3235, 0.7046], ["Ti", 0.0916, 0.6715, 0.6983], ["O", 0.9128, 0.0951, 0.5888], ["Ti", 0.5429, 0.1451, 0.6319], ["Ti", 0.5139, 0.6101, 0.8393], ["Ti", 0.3621, 0.805, 0.6895], ["O", 0.8688, 0.1082, 0.8001], ["O", 0.1502, 0.1242, 0.9843], ["Ti", 0.5324, 0.2696, 0.7244], ["O", 0.7042, 0.2646, 0.8187], ["O", 0.9748, 0.1102, 0.8722], ["Ti", 0.568, 0.3407, 0.8345], ["O", 0.2439, 0.2813, 0.7636], ["Ti", 0.6179, 0.6422, 0.5116], ["Ti", 0.6885, 0.8118, 0.775], ["O", 0.7712, 0.2277, 0.9123], ["Ti", 0.1175, 0.9048, 0.761], ["Ti", 0.4521, 0.0112, 0.7642], ["O", 0.9803, 0.6822, 0.6626], ["O", 0.7858, 0.8916, 0.8124], ["O", 0.9733, 0.6527, 0.7391], ["Ti", 0.1243, 0.1384, 0.5076], ["O", 0.7469, 0.7144, 0.6571], ["O", 0.4753, 0.9571, 0.4783], ["O", 0.5398, 0.2672, 0.8823], ["O", 0.5378, 0.5911, 0.8951], ["O", 0.193, 0.5991, 0.868], ["O", 0.4136, 0.4548, 0.8324], ["O", 0.7268, 0.8984, 0.7239], ["Ti", 0.1808, 0.9414, 0.8674], ["O", 0.1992, 0.3439, 0.905], ["Ti", 0.734, 0.18, 0.7736], ["O", 0.832, 0.1416, 0.7217], ["O", 0.188, 0.1147, 0.5591], ["O", 0.6256, 0.4953, 0.8192], ["O", 0.483, 0.2814, 0.7891], ["O", 0.1133, 0.5091, 0.7982], ["Ti", 0.918, 0.7738, 0.8991], ["Ti", 0.287, 0.4976, 0.7072], ["O", 0.7774, 0.4583, 0.8777], ["O", 0.2155, 0.1154, 0.6597], ["O", 0.8824, 0.8691, 0.4515], ["O", 0.5656, 0.0173, 0.665], ["Ti", 0.1482, 0.4953, 0.9094], ["O", 0.8248, 0.4877, 0.6966], ["O", 0.8288, 0.8414, 0.9942], ["O", 0.1423, 0.2306, 0.8354], ["Ti", 0.7516, 0.7412, 0.5994], ["O", 0.2402, 0.1931, 0.4754], ["O", 0.21, 0.5399, 0.9603], ["O", 0.0529, 0.8565, 0.8784], ["O", 0.8439, 0.3472, 0.5629], ["O", 0.8839, 0.8314, 0.5891], ["O", 0.6358, 0.8476, 0.6073], ["O", 0.2762, 0.8013, 0.477], ["O", 0.4387, 0.4091, 0.7295], ["Ti", 0.278, 0.0247, 0.5921], ["O", 0.6201, 0.1322, 0.4509], ["O", 0.4873, 0.7284, 0.5225], ["O", 0.9852, 0.718, 0.9465], ["O", 0.107, 0.9982, 0.8146], ["Ti", 0.8492, 0.3813, 0.9189], ["O", 0.5487, 0.8929, 0.7843], ["O", 0.267, 0.3472, 0.6816], ["O", 0.1232, 0.5091, 0.7125], ["Ti", 0.831, 0.6435, 0.7016], ["O", 0.407, 0.1187, 0.604], ["O", 0.646, 0.0373, 0.8679], ["O", 0.9971, 0.9876, 0.6759], ["O", 0.5662, 0.5143, 0.4817], ["O", 0.1644, 0.069, 0.741], ["Ti", 0.204, 0.1428, 0.7939], ["O", 0.8492, 0.9386, 0.8827], ["Ti", 0.6873, 0.891, 0.8652], ["Ti", 0.5992, 0.1522, 0.9173], ["Ti", 0.1161, 0.2089, 0.8908], ["Ti", 0.362, 0.3939, 0.7833], ["O", 0.3848, 0.3725, 0.4526], ["Ti", 0.8593, 0.99, 0.7093], ["Ti", 0.9369, 0.9606, 0.6171], ["O", 0.3102, 0.8991, 0.6481], ["O", 0.0168, 0.2565, 0.5069], ["Ti", 0.4068, 0.9057, 0.925], ["O", 0.9477, 0.4887, 0.4825], ["O", 0.656, 0.7095, 0.8266], ["O", 0.7176, 0.0307, 0.9488], ["O", 0.5417, 0.8309, 0.8903], ["O", 0.7842, 0.4476, 0.9652], ["O", 0.4826, 0.7852, 0.9613], ["O", 0.1535, 0.8328, 0.7077], ["Ti", 0.2266, 0.6344, 0.8141], ["O", 0.7451, 0.7648, 0.9114], ["O", 0.9846, 0.2374, 0.939], ["Ti", 0.6436, 0.8762, 0.6639], ["O", 0.1617, 0.7731, 0.7929], ["O", 0.7817, 0.2947, 0.4758], ["O", 0.304, 0.5436, 0.7629], ["O", 0.6697, 0.1772, 0.5993], ["O", 0.3437, 0.0643, 0.8037], ["O", 0.7324, 0.6784, 0.7452], ["O", 0.9916, 0.4623, 0.9116], ["Ti", 0.8933, 0.3558, 0.5086], ["Ti", 0.7827, 0.5652, 0.8342], ["O", 0.3612, 0.9076, 0.7346], ["O", 0.2906, 0.9322, 0.9656], ["O", 0.8633, 0.2786, 0.6511], ["O", 0.7029, 0.7267, 0.4759], ["O", 0.5464, 0.2691, 0.6694], ["O", 0.5669, 0.2282, 0.9647], ["O", 0.968, 0.3377, 0.7388], ["O", 0.5166, 0.7818, 0.6843], ["O", 0.2024, 0.0763, 0.8977], ["O", 0.2837, 0.6488, 0.6839], ["O", 0.631, 0.6284, 0.9839], ["O", 0.1212, 0.6323, 0.4523], ["O", 0.4699, 0.0467, 0.9227], ["O", 0.3742, 0.3798, 0.9852], ["Ti", 0.8699, 0.0924, 0.9176], ["Ti", 0.9275, 0.9944, 0.8284], ["O", 0.3847, 0.6845, 0.8202], ["Ti", 0.0022, 0.4908, 0.7612], ["O", 0.8665, 0.5004, 0.7945], ["O", 0.1127, 0.9455, 0.6128], ["O", 0.9294, 0.0159, 0.9623], ["Ti", 0.1578, 0.9662, 0.6664], ["O", 0.5964, 0.1114, 0.7561], ["O", 0.6963, 0.3115, 0.7366], ["O", 0.7047, 0.6337, 0.5606]]}, "definitions": "The barrier for holes is the channel's valence edge less the insulator's, and that for electrons is the insulator's conduction edge less the channel's. By our own rule, the glass's valence edge passes over one filled level for every 20 anions, which in oxides usually puts it 0.2 to 0.7 eV under the highest, and with nitrogen can put it further. Its conduction edge passes over up to as many empty levels that are spread over fewer than ten atoms.", "run_times": ["r²SCAN and HSE06 on the channel's crystal in our DFT code (8 atoms): 227 s on 16 vCPUs (AMD EPYC).", "melt, quench and vibrations of the glass with PET-MAD, 6 runs (105 atoms): 1,273 to 3,228 s each on 4 vCPUs (AMD EPYC, Intel Xeon).", "r²SCAN relaxation of the glass in our DFT code, 6 runs (105 atoms): 143 to 1,404 s each on 16 vCPUs (AMD EPYC, Intel Xeon).", "levels of the glass in our DFT code, once with HSE06 and twice with dielectric-dependent PBE0, 6 runs (105 atoms): 282 to 732 s each on 16 vCPUs (AMD EPYC).", "melt and quench of the insulator on the channel with PET-MAD, 10 runs (227 atoms): 776 to 1,218 s each on 16 vCPUs (AMD EPYC, Intel Xeon).", "r²SCAN relaxation of the stack in our DFT code, 10 runs (227 atoms): 209 to 519 s each on 16 vCPUs (AMD EPYC, Intel Xeon)."]}